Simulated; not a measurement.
{"formula": "Y3FeAl3Ge2", "space_group": "P-62m", "property": "orbital make-up of the electronic states", "method": {"name": "r²SCAN, with Löwdin's projections of the states", "program": "our DFT code", "known_error": "In our tests on 61 crystals, our DFT code and VASP agreed within 0.05 eV on a centre and 1 point on a share nine times in ten, but another choice of orbitals often changes a share by 10 to 60% of itself, and typically moves a centre by 0.1 eV, or by 0.3 for an early metal's d and 0.7 for a metal's p."}, "notes": ["Our DFT code projects the states on free atoms' orbitals, made orthogonal by Löwdin's method, and our own script averages over energy, so counts and shares are approximate.", "A shell's centre is the mean energy of the middle 80% of its filled states, over all its element's atoms, and its marks are the means around their 10% and 90% points. Its count includes its share of the bonds, so a formally empty shell has one too.", "Energies are from the Fermi level, and states are counted down to −12 eV, or −17 for Y 4d, Al 3p, Ge 4s and Ge 4p. A shell may have gaps between its marks, so its centre is a mean and needn't be a level. Weight in a distant band can pull a mark far out, and the centre too.", "Densities of states are of both spins, and are converged to about 5%, except beside narrow peaks and in dips. Those at the Fermi level are averaged over about 0.1 eV, so beside a steep edge they take in its tail.", "The rest of the states lies in shells that aren't named, such as most elements' outer s, or in no orbital, as between the atoms. Most metals' empty p shells aren't projected on, so their neighbours' counts and shares take in part of that weight.", "The d shell of Y is wide enough to take in part of the neighbours' states, so its weight in the filled states and at the Fermi level can be too high.", "The remaining notes are on the crystal's structure and ground state.", "r²SCAN can give a metal moments that are too large, or that the real one lacks, and can choose the wrong order."], "values": {"filled_shells": {"Y 4d": {"electrons_per_atom": 2.2, "centre_eV": -2.42, "lower_mark_eV": -6.9, "upper_mark_eV": -0.5}, "Fe 3d": {"electrons_per_atom": 6.9, "centre_eV": -1.94, "lower_mark_eV": -3.2, "upper_mark_eV": -0.4}, "Al 3p": {"electrons_per_atom": 2.2, "centre_eV": -3.15, "lower_mark_eV": -7.7, "upper_mark_eV": -0.9}, "Ge 4s": {"electrons_per_atom": 1.3, "centre_eV": -8.88, "lower_mark_eV": -9.9, "upper_mark_eV": -4.9}, "Ge 4p": {"electrons_per_atom": 3.1, "centre_eV": -2.71, "lower_mark_eV": -5.3, "upper_mark_eV": -1.0}}, "states_at_the_fermi_level_per_eV_per_atom": 0.094, "mean_states_per_eV_per_atom_in_ranges_from_the_fermi_level": {"−1.5 to 0 eV": 0.59, "−0.3 to 0 eV": 0.43, "0 to 0.3 eV": 0.2, "0 to 1.5 eV": 0.41}, "shares_at_the_fermi_level_percent": {"Fe 3d": 39, "Y 4d": 32, "Al 3p": 10, "Ge 4p": 9, "the rest": 9}, "states_at_the_fermi_level_per_eV_per_atom_of_its_element": {"Y 4d": 0.091, "Fe 3d": 0.33, "Al 3p": 0.029, "Ge 4s": 0.001, "Ge 4p": 0.039}}, "structure": {"cell": {"a": 6.966, "c": 4.176}, "sites": [["Y", "3f", 0.4087, 0, 0], ["Fe", "1a", 0, 0, 0], ["Al", "3g", 0.775, 0, 0.5], ["Ge", "2d", "1/3", "2/3", 0.5]], "relaxed_in": "r²SCAN", "starting_structure": "a calculated one from the Alexandria database"}, "ground_state": {"method": "r²SCAN", "program": "our DFT code", "energy_above_hull_meV_per_atom": 0, "magnetic_order": "antiferromagnetic"}, "notes_on_the_results": {"notes": ["Within 1.5 eV of the Fermi level the density of states, per eV and atom and averaged over about 0.1 eV, is highest (0.84) at −1.45 eV. Within 1.5 eV of the Fermi level it is lowest (0.094) at the Fermi level."]}, "run_times": {"this_property": ["Our DFT code, r²SCAN single point with density of states (18 atoms, 100 k-points, 968-point k-mesh for the density of states, spin-polarised): 52 s on 16 vCPUs (AMD EPYC)."]}}